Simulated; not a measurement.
{"formula": "Cs2LiVS4", "space_group": "Fddd", "property": "electronic permittivity and Born charges", "method": {"name": "HSE06 perturbation theory, with the ions held, on the structure from r²SCAN+rVV10", "program": "dft", "known_error": "In our tests of HSE06 on 19 crystals without moments, the electronic permittivity was typically 2% from the measured one, and at worst 35% too low."}, "notes": ["The indices and the reflectance, at normal incidence, hold well below the gap and above the vibrations, and the polarisability is by Clausius and Mossotti's relation. A single permittivity is a mean over directions, and the single index and the reflectance follow from the mean electronic permittivity. The principal indices are listed lowest first, and the birefringence is their spread.", "Tensors have x along a and y in the plane of a and b, and a Born tensor is that of the atom at its site's listed position, with a row for each direction of the field.", "The structure's stability wasn't tested in HSE06.", "The remaining notes are on the crystal's structure and ground state.", "The gap in r²SCAN+rVV10 is typically 20 to 30% too narrow, by our tests."], "values": {"electronic_permittivity": 3.57, "refractive_index": 1.89, "principal_refractive_indices": [1.847, 1.879, 1.942], "birefringence": 0.095, "reflectance_below_the_gap": 0.095, "electronic_polarisability_Å3_per_formula_unit": 26.4, "electronic_permittivity_tensor": [[3.77, 0, 0], [0, 3.53, 0], [0, 0, 3.41]], "born_charges_e": [{"site": "Cs", "mean": 1.35, "tensor": [[1.17, 0.07, 0], [0.12, 1.44, 0], [0, 0, 1.44]]}, {"site": "Li", "mean": 0.71, "tensor": [[1.65, 0, 0], [0, 0.26, 0], [0, 0, 0.23]]}, {"site": "V", "mean": 2.29, "tensor": [[2.83, 0, 0], [0, 2.23, 0], [0, 0, 1.83]]}, {"site": "S", "mean": -1.43, "tensor": [[-1.71, 0.77, -0.65], [0.67, -1.34, 0.69], [-0.54, 0.61, -1.23]]}]}, "structure": {"origin_choice": 2, "cell": {"a": 5.831, "b": 13.601, "c": 24.207}, "sites": [["Cs", "16g", 0.125, 0.125, 0.4475], ["Li", "8a", 0.125, 0.125, 0.125], ["V", "8b", 0.125, 0.125, 0.625], ["S", "32h", 0.0921, 0.2847, 0.9257]], "relaxed_in": "r²SCAN+rVV10", "starting_structure": "a measured one from the Crystallography Open Database"}, "ground_state": {"method": "r²SCAN+rVV10", "program": "dft", "energy_above_hull_meV_per_atom": 0, "magnetic_order": "none"}, "run_times": {"this_property": ["HSE06 single point (16 atoms, 12 k-points): 18 s on 16 vCPUs (AMD EPYC).", "HSE06 DFPT permittivity and Born charges with their ground state (16 atoms, 12 k-points, further k-points of its own for the field's response): 41 s on 32 vCPUs (AMD EPYC).", "Together these used 27 vCPU-minutes."]}}